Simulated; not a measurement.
{"material": "amorphous SiO₂/largely crystalline HfO₂ with an oxide layer of 75% Zr and 25% Al", "family": "dipole layers between amorphous silica and largely crystalline hafnia", "design": {"dopant": "Zr", "codopant": "Al", "share": 25}, "added_cations_1e14_per_cm2": {"Al": 1.81, "Zr": 5.44}, "method": "Learned potentials made this structure. NEP89 quenched the two films, and PET-MAD relaxed them, and then, with every mass set to 25 u, melted the middle of the stack at 5000 K, held it at 3200 K for 4.5 ps, cooled it to 1400 K in 9 ps and then to 100 K, and relaxed it. r²SCAN at 500 eV (PAW, Γ point, dipole correction) then relaxed it for up to 12 steps, towards 0.12 eV/Å. Atoms tagged 0 stayed where the potentials put them, and those tagged 2 moved as one body. The undoped stacks' and crystalline oxides' values were calculated beforehand in the DFT code, with the same PAW files. A threshold shift is the vacuum step of a blank, which is the same stack with a layer of HfO₂, less this stack's.", "check_against_measurements": "This method missed its check: for six elements, differences between mean shifts were 0.32 V off, where 0.25 was allowed and predicting no change gives 0.44. That supports a large change's direction, and not its size. The other quantities are unchecked. Measured with Al alone, in other stacks: +40 mV for each 10¹⁴/cm² (Suarez-Segovia et al., IEEE Electron Device Letters), and +0.12 V for 0.56 nm of its oxide (Zheng et al., IEEE Transactions on Electron Devices, 2022). No measured shift was compared for Zr.", "limits": "There is no silicon channel, gate metal or fixed charge, and the layer was put at the interface by hand. The potentials have no explicit long-range electrostatics. PET-MAD's energies favour large dipoles more than r²SCAN's do, so it probably exaggerates differences between layers. The slab's free faces can set its gap. The melt's height is fixed by an assumed volume for each oxide, which the added thickness mostly repeats.", "note": "This is one small glass. Its step scatters from glass to glass by 0.6 to 1.2 V, depending on the layer, so only the mean of many is a prediction. A state's shares are as the DFT code divides it among the atoms, and another division would give other shares.", "zero_of_the_shifts": "The blank only adds HfO₂ to HfO₂, which should shift nothing, yet its vacuum step lies 0.26 ± 0.05 V from that of the stack with no layer, for an unknown cause. So the zero of these shifts is unsure by about that much, and those from the blank were mostly more negative than the measured ones. This layer's mean shift is negative from the blank and positive from the stack with no layer, so the calculation doesn't show which way it moves a threshold.", "threshold_shift_of_all_cells_V": {"mean": -0.049, "standard_error": 0.066, "cells": 128, "mean_from_the_stack_with_no_layer": 0.216}, "r2SCAN": {"vacuum_step_hafnia_less_silica_eV": -1.187, "slab_gap_eV": 3.993, "highest_filled_state_shares": {"Si": 0.0, "O": 0.95, "Hf": 0.05, "Zr": 0.0, "Al": 0.0}, "lowest_empty_state_shares": {"Si": 0.02, "O": 0.33, "Hf": 0.11, "Zr": 0.54, "Al": 0.0}, "threshold_shift_V": -0.597, "largest_force_left_eV_per_angstrom": 0.084, "dopants": {"Al": {"effective_coordination_number": 4.58, "oxygen_bond_angstrom": 1.831, "share_of_its_oxygens_on_Si": 0.56, "share_of_its_oxygens_on_Hf": 0.22}, "Zr": {"effective_coordination_number": 5.37, "oxygen_bond_angstrom": 2.09, "share_of_its_oxygens_on_Si": 0.36, "share_of_its_oxygens_on_Hf": 0.64}}, "Si_O_Si_bridges": 40, "oxygens_on_one_Si": 16, "O_O_bonds": 0}, "structure_from_the_learned_potentials": {"cell_angstrom": [10.5, 10.5, 29.0], "elements": "Si Si Si O O Si O Si O O O O O Si O Si O Si O O O Si O O Si O O O O O Si Si Si O Si Si O Si O O O O Si O Si O O O O O Si Si O O O Si Si O O O Si O O Si O O O O O O O O O O Hf O Hf Hf Hf O O Hf O O O O O O Hf Hf O Hf Hf O O Hf Hf O O Hf Hf Hf O O O Hf O Hf O Hf Hf O O O O O Hf O O Hf O O O O O O O O O O Hf O O O O O Hf O O Hf O O O Hf O O O Zr Zr O O O Zr O O Al Zr O Zr Zr O O O O O Al O", "tags": "01111111100001010101110111110010001100111110011111000000000100001001011121112222112112211221212212122121211122121112112211112121121122212122222111111111111111111111111", "positions_angstrom": [[6.223, 4.49, 6.519], [6.229, 4.365, 9.69], [8.808, 3.265, 11.142], [9.196, 1.624, 17.306], [9.717, 7.156, 16.342], [1.5, 5.715, 10.639], [0.63, 5.234, 9.347], [0.817, 7.122, 15.99], [0.803, 5.804, 12.05], [4.187, 0.811, 5.869], [7.568, 8.087, 5.97], [6.368, 3.982, 8.047], [7.666, 4.291, 5.771], [4.646, 0.113, 14.454], [9.73, 7.758, 7.452], [9.804, 0.871, 16.004], [4.166, 2.169, 8.063], [9.301, 0.697, 12.962], [9.373, 4.705, 7.706], [2.678, 3.645, 15.81], [4.341, 10.406, 12.845], [3.56, 0.444, 11.553], [4.89, 8.663, 6.324], [6.363, 8.894, 10.501], [9.323, 8.27, 12.162], [6.327, 5.955, 10.094], [8.27, 7.442, 11.22], [9.026, 1.366, 14.498], [3.679, 10.112, 8.162], [10.27, 10.38, 7.179], [6.898, 9.39, 9.008], [9.988, 9.17, 8.193], [6.169, 7.696, 6.779], [6.127, 0.39, 8.344], [6.661, 7.308, 11.028], [3.631, 3.654, 11.487], [9.416, 6.224, 5.422], [9.2, 7.764, 5.917], [9.917, 3.047, 10.011], [3.691, 4.374, 12.964], [4.538, 9.213, 15.249], [0.113, 8.686, 11.251], [1.456, 8.711, 10.355], [8.571, 9.499, 8.87], [10.389, 3.931, 8.718], [5.88, 7.004, 12.424], [8.529, 1.898, 12.105], [9.132, 4.294, 12.339], [2.129, 7.222, 10.328], [8.717, 9.749, 12.645], [9.216, 4.729, 6.076], [3.746, 9.859, 6.542], [6.428, 7.874, 8.403], [5.076, 3.48, 5.914], [2.205, 9.547, 6.002], [0.645, 10.102, 5.846], [0.906, 2.618, 6.177], [0.977, 9.071, 8.813], [0.717, 1.18, 5.374], [4.953, 3.699, 10.535], [3.995, 2.358, 6.443], [5.842, 6.102, 6.481], [2.51, 2.918, 6.051], [4.596, 0.791, 8.825], [4.594, 0.822, 10.401], [0.59, 2.769, 7.796], [10.373, 3.712, 5.5], [2.454, 9.892, 10.988], [10.183, 8.895, 5.151], [7.472, 3.579, 10.343], [3.691, 5.86, 15.006], [3.036, 2.046, 11.923], [9.767, 4.692, 22.027], [6.917, 10.231, 17.445], [8.088, 5.393, 16.424], [2.585, 4.496, 10.631], [1.018, 0.558, 22.32], [6.267, 8.466, 23.417], [2.763, 3.219, 23.419], [6.267, 9.94, 22.028], [6.355, 3.942, 13.191], [10.203, 8.648, 20.133], [6.266, 1.967, 21.834], [4.52, 3.416, 20.352], [1.586, 8.452, 19.778], [4.515, 1.923, 23.792], [1.017, 1.928, 23.792], [4.526, 0.234, 20.18], [6.611, 1.662, 16.716], [9.766, 3.221, 23.419], [2.768, 9.942, 22.034], [9.716, 4.944, 19.52], [6.264, 3.218, 23.419], [0.848, 1.401, 15.731], [1.017, 7.176, 23.793], [9.77, 8.47, 23.421], [3.335, 8.426, 16.622], [2.767, 1.97, 21.834], [6.146, 4.715, 18.208], [4.516, 0.556, 22.319], [4.514, 5.804, 22.312], [6.412, 10.407, 19.433], [6.27, 7.216, 21.83], [6.401, 1.895, 18.741], [8.012, 1.923, 23.79], [2.893, 1.861, 16.777], [9.604, 7.352, 13.41], [6.42, 3.57, 19.891], [8.018, 7.173, 23.786], [1.016, 5.809, 22.316], [2.793, 6.755, 19.212], [1.013, 4.37, 23.846], [8.485, 3.218, 19.837], [2.8, 10.328, 17.299], [2.668, 1.856, 18.771], [4.515, 4.364, 23.84], [2.594, 3.52, 19.952], [0.503, 3.212, 19.574], [9.773, 1.972, 21.836], [2.767, 8.468, 23.419], [9.624, 9.851, 18.697], [4.533, 6.198, 20.18], [1.801, 6.898, 17.342], [8.084, 0.56, 20.29], [8.015, 4.365, 23.842], [7.697, 5.599, 20.147], [9.769, 9.942, 22.032], [1.195, 5.632, 20.182], [0.876, 0.427, 20.227], [6.266, 4.69, 22.027], [2.727, 10.252, 19.382], [6.118, 5.378, 15.521], [4.518, 7.171, 23.786], [2.765, 7.219, 21.832], [9.777, 7.222, 21.833], [3.339, 1.081, 14.827], [8.015, 5.804, 22.315], [3.758, 8.59, 18.74], [2.764, 4.692, 22.031], [8.016, 0.554, 22.319], [4.519, 9.613, 23.844], [8.015, 9.614, 23.845], [1.019, 9.618, 23.849], [6.208, 6.727, 19.108], [1.142, 3.677, 13.652], [9.566, 7.197, 19.033], [4.776, 2.562, 16.814], [5.314, 5.566, 13.71], [8.001, 3.348, 13.962], [1.665, 8.41, 15.476], [3.046, 4.696, 18.418], [7.278, 7.026, 17.308], [9.702, 1.624, 19.401], [9.443, 9.824, 16.006], [7.063, 8.515, 19.396], [10.173, 5.676, 13.399], [8.594, 8.616, 17.455], [5.98, 0.918, 14.886], [4.431, 4.836, 16.805], [1.667, 1.88, 13.837], [7.556, 3.264, 15.94], [0.951, 5.917, 14.845], [4.483, 6.724, 17.541], [9.396, 4.686, 17.664], [8.917, 5.033, 14.618], [2.317, 4.802, 14.479], [0.395, 0.799, 12.792]]}, "structure_after_r2SCAN": {"cell_angstrom": [10.5, 10.5, 29.0], "elements": "Si Si Si O O Si O Si O O O O O Si O Si O Si O O O Si O O Si O O O O O Si Si Si O Si Si O Si O O O O Si O Si O O O O O Si Si O O O Si Si O O O Si O O Si O O O O O O O O O O Hf O Hf Hf Hf O O Hf O O O O O O Hf Hf O Hf Hf O O Hf Hf O O Hf Hf Hf O O O Hf O Hf O Hf Hf O O O O O Hf O O Hf O O O O O O O O O O Hf O O O O O Hf O O Hf O O O Hf O O O Zr Zr O O O Zr O O Al Zr O Zr Zr O O O O O Al O", "tags": "01111111100001010101110111110010001100111110011111000000000100001001011121112222112112211221212212122121211122121112112211112121121122212122222111111111111111111111111", "positions_angstrom": [[6.223, 4.49, 6.519], [6.232, 4.36, 9.675], [8.801, 3.246, 11.091], [9.165, 1.672, 17.185], [9.698, 7.192, 16.223], [1.514, 5.717, 10.6], [0.626, 5.24, 9.324], [0.795, 7.152, 15.876], [0.827, 5.81, 12.012], [4.187, 0.811, 5.869], [7.568, 8.087, 5.97], [6.368, 3.982, 8.047], [7.666, 4.291, 5.771], [4.65, 0.142, 14.384], [9.73, 7.758, 7.452], [9.794, 0.9, 15.906], [4.166, 2.169, 8.063], [9.295, 0.693, 12.893], [9.373, 4.705, 7.706], [2.648, 3.67, 15.723], [4.354, 10.4, 12.788], [3.558, 0.438, 11.514], [4.89, 8.663, 6.324], [6.365, 8.912, 10.484], [9.321, 8.262, 12.108], [6.338, 5.944, 10.075], [8.292, 7.448, 11.126], [9.016, 1.383, 14.415], [3.679, 10.112, 8.162], [10.27, 10.38, 7.179], [6.898, 9.403, 8.998], [9.988, 9.17, 8.193], [6.169, 7.696, 6.779], [6.127, 0.39, 8.344], [6.679, 7.32, 10.976], [3.624, 3.643, 11.437], [9.416, 6.224, 5.422], [9.2, 7.764, 5.917], [9.929, 3.025, 9.986], [3.675, 4.363, 12.908], [4.541, 9.242, 15.171], [0.132, 8.672, 11.236], [1.468, 8.7, 10.34], [8.571, 9.499, 8.87], [10.389, 3.931, 8.718], [5.908, 7.046, 12.376], [8.51, 1.883, 12.036], [9.133, 4.29, 12.267], [2.154, 7.218, 10.296], [8.714, 9.743, 12.582], [9.216, 4.729, 6.076], [3.746, 9.859, 6.542], [6.428, 7.874, 8.403], [5.076, 3.48, 5.914], [2.205, 9.547, 6.002], [0.645, 10.102, 5.846], [0.906, 2.618, 6.177], [0.977, 9.071, 8.813], [0.717, 1.18, 5.374], [4.953, 3.692, 10.502], [3.995, 2.358, 6.443], [5.842, 6.102, 6.481], [2.51, 2.918, 6.051], [4.596, 0.791, 8.825], [4.611, 0.826, 10.392], [0.59, 2.769, 7.796], [10.373, 3.712, 5.5], [2.461, 9.886, 10.958], [10.183, 8.895, 5.151], [7.464, 3.543, 10.297], [3.665, 5.881, 14.909], [3.027, 2.042, 11.862], [9.751, 4.749, 21.894], [6.897, 10.282, 17.332], [8.064, 5.424, 16.31], [2.586, 4.485, 10.575], [1.002, 0.614, 22.187], [6.251, 8.522, 23.284], [2.747, 3.276, 23.286], [6.251, 9.996, 21.895], [6.355, 3.983, 13.097], [10.175, 8.713, 19.997], [6.25, 2.024, 21.702], [4.503, 3.454, 20.237], [1.555, 8.501, 19.647], [4.499, 1.979, 23.659], [1.001, 1.984, 23.659], [4.507, 0.272, 20.056], [6.606, 1.709, 16.622], [9.75, 3.278, 23.287], [2.752, 9.999, 21.901], [9.693, 4.999, 19.398], [6.248, 3.274, 23.286], [0.84, 1.419, 15.644], [1.001, 7.232, 23.66], [9.754, 8.527, 23.288], [3.309, 8.459, 16.51], [2.751, 2.026, 21.701], [6.119, 4.769, 18.089], [4.5, 0.612, 22.186], [4.498, 5.86, 22.18], [6.394, 10.458, 19.32], [6.254, 7.272, 21.697], [6.388, 1.945, 18.636], [7.996, 1.979, 23.658], [2.878, 1.895, 16.682], [9.566, 7.322, 13.345], [6.402, 3.634, 19.775], [8.002, 7.229, 23.653], [1.0, 5.865, 22.184], [2.771, 6.805, 19.097], [0.997, 4.426, 23.713], [8.461, 3.264, 19.734], [2.779, 10.359, 17.19], [2.65, 1.891, 18.669], [4.499, 4.42, 23.708], [2.58, 3.565, 19.836], [0.48, 3.26, 19.434], [9.757, 2.028, 21.703], [2.751, 8.524, 23.286], [9.596, 9.901, 18.561], [4.515, 6.24, 20.057], [1.775, 6.934, 17.228], [8.074, 0.59, 20.163], [7.999, 4.422, 23.709], [7.674, 5.665, 20.013], [9.753, 9.999, 21.9], [1.177, 5.68, 20.057], [0.847, 0.472, 20.097], [6.25, 4.746, 21.894], [2.706, 10.291, 19.267], [6.093, 5.415, 15.423], [4.502, 7.227, 23.653], [2.749, 7.276, 21.7], [9.761, 7.278, 21.7], [3.346, 1.111, 14.744], [7.999, 5.861, 22.182], [3.742, 8.628, 18.631], [2.748, 4.748, 21.898], [8.0, 0.61, 22.186], [4.503, 9.669, 23.711], [7.999, 9.671, 23.712], [1.003, 9.674, 23.716], [6.178, 6.79, 18.967], [1.118, 3.683, 13.568], [9.544, 7.256, 18.911], [4.762, 2.596, 16.713], [5.3, 5.595, 13.619], [7.984, 3.351, 13.869], [1.649, 8.436, 15.352], [3.033, 4.737, 18.305], [7.257, 7.068, 17.184], [9.682, 1.68, 19.284], [9.439, 9.854, 15.889], [7.042, 8.568, 19.257], [10.165, 5.655, 13.33], [8.567, 8.66, 17.326], [5.986, 0.949, 14.798], [4.402, 4.867, 16.695], [1.657, 1.896, 13.75], [7.528, 3.311, 15.835], [0.938, 5.93, 14.758], [4.461, 6.769, 17.42], [9.364, 4.724, 17.556], [8.921, 5.018, 14.536], [2.298, 4.817, 14.387], [0.386, 0.812, 12.707]]}, "run_times": ["melt and quench of 2 cells with the learned potential PET-MAD, 64 runs (167 atoms): 2,811 to 7,148 s each on 4 vCPUs (AMD EPYC, Intel Xeon).", "r²SCAN relaxation, 128 runs (167 atoms): 130 to 963 s each on 16 vCPUs (AMD EPYC, Intel Xeon).", "HSE06 single point, 4 runs (167 atoms): 444 to 1,041 s each on 16 vCPUs (AMD EPYC, Intel Xeon)."]}